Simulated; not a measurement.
{"material": "Au(111) on Si-ended La₂SiO₅(010) (X1 oxyorthosilicate structure)", "family": "metal films on oxides and halides", "design": {"metal": "Au(111)", "substrate": "La2SiO5(010):Si"}, "interface": "Au(111) on Si-ended La₂SiO₅(010) (X1 oxyorthosilicate structure)", "metal_structure": "fcc", "model": "A clean film on a clean face, at 0 K. It is strained to a common cell with at least six of its atoms to a layer, and never to a smaller one or a multiple of that, even where the two lattices match, so it usually meets the face at many different sites. The work of adhesion is the work to part them, or twice the metal's surface energy if that is less. The contact angle follows from it by the Young–Dupré equation.", "method": "r²SCAN+rVV10 with PAW at 450 eV, in the DFT code. The learned potential PET-MAD searched for the face's reconstruction and the film's placing, and DFT relaxed the lowest that it found, with the ceramic's lower half held and the film's outer layers rigid. There is no dipole correction. Each material's crystal and surface energy, and an insulator's band edges, were calculated once beforehand, and aren't among this design's timed runs.", "check_against_measurements": {"summary": "The work of adhesion was compared with published wetting, mostly read at second hand (Harding 1970, Ogino 1973, Li 1992, Gladkikh 2015, and others). Nearly all is of liquid drops, whose works were divided by 0.78, the median ratio of the liquids' measured tensions to the calculated surface energies. On 46 pairs, changes were 0.73 J/m² off, against 0.84 for predicting none, but changes of substrate alone were no better than predicting none, and Fe, Co and Ni on silica came out about 1 J/m² too low. So the least change is supported only for a change of metal. A single contact angle, fitted to all pairs, does better, at 0.60. Pairs that reacted in the laboratory were left out, though some are allowed here, such as Ti on MgO. The angle was not scored, and the height and the barrier are unchecked. Three pairs that were found later, on Y₂O₃ and BaTiO₃, were missed by 0.4 to 0.6 J/m², and leave those figures nearly as they are. Only 16 of the listed crystals were compared, so the rest are unchecked, as are films of Sb, Bi and compounds.", "properties": {"work of adhesion": {"bar": "missed, with an error in a change of 0.73 J/m² where at most 0.45 was allowed, and 73% of signs right where 80% were needed", "least_change_taken_as_resolved": "0.8 J/m²"}}, "failed": {"a work of adhesion's change between two substrates": "an error in a change of 0.68 J/m², against a bar of 0.45 and 0.60 for predicting no change"}}, "warnings": ["This face's ending names its highest atoms, or an ionic crystal's highest cation, which needn't make up its whole outer plane.", "To fit the cell, the film is strained by over 7% in one direction, far more than a thick film would hold. The work to part is that strained film's, while the metal's surface energy, which sets the contact angle and caps the work of adhesion, is the unstrained one."], "work_of_adhesion_J_per_m2": 0.68, "work_to_part_J_per_m2": 0.68, "work_to_part_before_sides_relax_J_per_m2": 0.76, "work_to_part_by_PET_MAD_J_per_m2": 0.26, "contact_angle_degrees": 116, "metal_surface_energy_J_per_m2": 1.22, "ceramic_surface_energy_mean_of_both_faces_J_per_m2": 1.41, "first_layer_above_highest_ceramic_atom_angstrom": 2.16, "first_layer_to_nearest_ceramic_atom": {"Au–La": {"least_angstrom": 3.2, "mean_angstrom": 4.02}, "Au–O": {"least_angstrom": 2.29, "mean_angstrom": 3.19}, "Au–Si": {"least_angstrom": 3.43, "mean_angstrom": 4.06}}, "in_the_top_angstrom_of_a_cell_of_the_bare_face": "4 O and 1 Si", "area_angstrom2": 123.8, "film_principal_strains": [0.0791, -0.0727], "angle_as_laid_between_film_shortest_in_plane_bond_and_face_shortest_repeat_degrees": 9.6, "k_mesh": [3, 2, 1], "electron_barrier_with_HSE06_edges_eV": 3.24, "ceramic_HSE06_gap_on_its_mesh_eV": 6.28, "barrier_range_over_the_middle_atoms_eV": 0.77, "barrier_definition": "The bulk's HSE06 conduction edge, lined up on the electrostatic potential at the slab's middle atoms, less the slab's r²SCAN+rVV10 Fermi level. The range is the span of those atoms' line-ups. That span is between single sites of a thin, relaxed slab, and isn't the mean's error. In 173 test designs the innermost atoms alone moved the mean by at most about 0.25 eV.", "bulk_HSE06_and_r2SCAN_edges_seconds_on_16_CPUs": 377, "crystals": ["La₂SiO₅ is indexed in P21/c, with a = 9.288 Å, b = 7.463 Å, c = 7.031 Å, β = 108.5°, as DFT relaxed it. It started from the Materials Project's entry mp-5152, which PET-MAD relaxed first."], "structure_relaxed_by_PET_MAD": {"cell_angstrom": [[4.079, 8.806, 0.0], [-9.984, 8.806, 0.0], [0.0, 0.0, 34.696]], "elements": ["La", "La", "O", "O", "O", "O", "La", "La", "O", "O", "O", "O", "La", "La", "O", "O", "O", "O", "La", "La", "Si", "Si", "O", "O", "O", "O", "O", "O", "O", "O", "Si", "Si", "La", "La", "O", "O", "O", "O", "La", "La", "O", "O", "O", "O", "La", "La", "O", "O", "O", "O", "La", "La", "Si", "Si", "O", "O", "O", "O", "O", "O", "O", "O", "Si", "Si", "La", "La", "O", "O", "O", "O", "La", "La", "O", "O", "O", "O", "La", "La", "O", "O", "O", "O", "La", "La", "Si", "Si", "O", "O", "O", "O", "O", "O", "O", "O", "Si", "Si", "La", "La", "O", "O", "O", "O", "La", "La", "O", "O", "O", "O", "La", "La", "O", "O", "O", "O", "La", "La", "Si", "Si", "O", "O", "O", "O", "O", "O", "O", "O", "Si", "Si", "Au", "Au", "Au", "Au", "Au", "Au", "Au", "Au", "Au", "Au", "Au", "Au", "Au", "Au", "Au", "Au", "Au", "Au", "Au", "Au", "Au", "Au", "Au", "Au", "Au", "Au", "Au", "Au", "Au", "Au", "Au", "Au", "Au", "Au", "Au", "Au", "Au", "Au", "Au", "Au", "Au", "Au", "Au", "Au", "Au", "Au", "Au", "Au", "Au", "Au", "Au", "Au", "Au", "Au", "Au", "Au", "Au", "Au", "Au", "Au", "Au", "Au", "Au", "Au", "Au", "Au", "Au", "Au"], "positions_angstrom": [[0.23, 4.058, 5.5], [-2.722, 12.864, 5.5], [-7.432, 12.05, 5.532], [-0.401, 12.05, 5.532], [-4.623, 14.02, 5.526], [-1.67, 5.214, 5.526], [-7.63, 9.917, 5.811], [-0.599, 9.917, 5.811], [1.194, 8.275, 6.487], [-5.837, 8.275, 6.487], [-2.809, 10.434, 5.527], [0.144, 1.628, 5.527], [-4.027, 9.942, 7.429], [-1.074, 1.136, 7.429], [1.504, 5.578, 7.096], [-5.528, 5.578, 7.096], [-0.82, 3.433, 7.473], [-3.773, 12.239, 7.473], [-6.049, 13.335, 7.015], [-3.097, 4.529, 7.015], [1.456, 7.134, 7.601], [-5.576, 7.134, 7.601], [-6.233, 10.805, 7.805], [0.798, 10.805, 7.805], [-8.599, 9.812, 8.055], [-1.568, 9.812, 8.055], [2.86, 7.541, 8.376], [-4.171, 7.541, 8.376], [0.318, 7.122, 8.813], [-6.714, 7.122, 8.813], [-7.418, 10.615, 8.922], [-0.386, 10.615, 8.922], [0.106, 4.657, 9.191], [-2.847, 13.463, 9.191], [-5.11, 14.284, 9.228], [-2.157, 5.478, 9.228], [-7.8, 12.138, 9.354], [-0.769, 12.138, 9.354], [-1.948, 7.829, 9.542], [-4.9, 16.635, 9.542], [-3.668, 9.642, 10.131], [-0.716, 0.836, 10.131], [-7.111, 9.686, 10.206], [-0.08, 9.686, 10.206], [1.556, 7.848, 10.911], [-5.475, 7.848, 10.911], [-1.085, 3.371, 11.02], [-4.038, 12.177, 11.02], [1.389, 5.478, 11.103], [-5.642, 5.478, 11.103], [-6.362, 13.31, 10.999], [-3.41, 4.504, 10.999], [-3.855, 10.6, 11.424], [-0.902, 1.794, 11.424], [-6.228, 15.82, 11.508], [-3.276, 7.014, 11.508], [-0.803, 7.628, 11.762], [-7.834, 7.628, 11.762], [-5.111, 10.017, 12.289], [1.92, 10.017, 12.289], [0.327, 1.808, 12.521], [-2.626, 10.614, 12.521], [-2.058, 7.032, 12.609], [-5.01, 15.838, 12.609], [0.48, 4.362, 12.997], [-2.475, 13.164, 13.003], [-7.246, 12.214, 12.971], [-0.219, 12.215, 12.969], [-4.82, 14.281, 13.033], [-1.866, 5.471, 13.024], [-7.42, 9.819, 13.084], [-0.389, 9.816, 13.073], [1.09, 7.894, 13.879], [-5.964, 7.912, 13.935], [-2.365, 7.953, 13.881], [-5.308, 16.772, 13.875], [-3.882, 9.975, 14.739], [-0.919, 1.181, 14.729], [1.859, 5.508, 14.836], [-5.18, 5.51, 14.841], [-0.765, 3.542, 14.761], [-3.718, 12.344, 14.768], [-6.004, 13.001, 14.876], [-3.054, 4.198, 14.867], [1.486, 7.064, 15.2], [-5.551, 7.059, 15.237], [-6.103, 10.542, 15.414], [0.93, 10.526, 15.391], [-8.534, 10.04, 15.242], [-1.506, 10.02, 15.225], [2.655, 7.854, 16.045], [-4.376, 7.839, 16.079], [0.286, 6.904, 16.319], [-6.738, 6.882, 16.369], [-7.451, 10.514, 16.346], [-0.419, 10.496, 16.319], [0.311, 4.468, 16.929], [-2.646, 13.248, 16.947], [-5.136, 14.056, 16.828], [-2.176, 5.225, 16.828], [-7.496, 12.017, 16.943], [-0.474, 12.0, 16.905], [-1.989, 7.486, 16.285], [-4.926, 16.297, 16.263], [-3.315, 10.764, 17.047], [-0.345, 1.994, 17.062], [-7.588, 9.378, 17.537], [-0.541, 9.368, 17.517], [1.76, 7.909, 18.511], [-5.265, 7.832, 18.577], [-0.799, 3.751, 18.908], [-3.821, 12.507, 18.884], [1.996, 5.623, 18.382], [-5.018, 5.542, 18.405], [-6.222, 13.142, 18.784], [-3.25, 4.233, 18.758], [-3.621, 10.903, 18.638], [-0.652, 2.144, 18.651], [-5.626, 16.833, 18.436], [-2.622, 8.008, 18.474], [-0.286, 8.364, 19.802], [-7.383, 8.285, 19.788], [-4.936, 10.107, 19.08], [2.055, 10.227, 19.058], [-9.234, 10.404, 19.423], [-2.181, 10.428, 19.389], [-1.454, 9.035, 18.947], [-8.516, 9.018, 18.937], [-5.818, 9.86, 22.018], [-7.1, 12.381, 21.924], [1.669, 6.133, 21.906], [-0.338, 4.287, 22.025], [-1.619, 6.812, 22.046], [-2.868, 9.41, 22.124], [-4.11, 12.014, 22.046], [-5.399, 14.535, 21.884], [-6.668, 17.116, 21.983], [0.356, 8.75, 22.055], [-0.977, 11.41, 22.043], [-2.246, 13.999, 21.992], [-7.671, 7.783, 22.055], [-9.068, 10.493, 22.137], [1.998, 10.958, 22.013], [-3.351, 4.721, 21.911], [-4.571, 7.284, 21.908], [-6.015, 8.182, 24.412], [-7.299, 10.772, 24.411], [-8.568, 13.343, 24.391], [-0.442, 2.527, 24.469], [-1.708, 5.118, 24.448], [-2.981, 7.694, 24.462], [-4.267, 10.296, 24.478], [-5.537, 12.88, 24.448], [-6.799, 15.435, 24.43], [0.159, 7.104, 24.395], [-1.136, 9.718, 24.424], [-2.448, 12.338, 24.435], [-3.745, 14.94, 24.372], [-9.107, 8.713, 24.42], [1.89, 9.221, 24.413], [0.609, 11.832, 24.444], [-4.744, 5.608, 24.434], [-6.177, 6.543, 26.829], [-7.459, 9.133, 26.829], [-8.741, 11.723, 26.829], [-0.544, 0.845, 26.829], [-1.826, 3.435, 26.829], [-3.108, 6.025, 26.829], [-4.39, 8.615, 26.829], [-5.672, 11.205, 26.829], [-6.954, 13.795, 26.829], [-0.04, 5.507, 26.829], [-1.322, 8.097, 26.829], [-2.604, 10.687, 26.829], [-3.886, 13.277, 26.829], [-5.168, 15.867, 26.829], [1.747, 7.579, 26.829], [0.465, 10.169, 26.829], [-0.817, 12.759, 26.829], [-5.841, 9.651, 29.196], [-7.123, 12.241, 29.196], [1.579, 6.025, 29.196], [-0.208, 3.953, 29.196], [-1.49, 6.543, 29.196], [-2.772, 9.133, 29.196], [-4.054, 11.723, 29.196], [-5.336, 14.313, 29.196], [-6.618, 16.903, 29.196], [0.297, 8.615, 29.196], [-0.985, 11.205, 29.196], [-2.267, 13.795, 29.196], [-7.628, 7.579, 29.196], [-8.91, 10.169, 29.196], [2.084, 10.687, 29.196], [-3.277, 4.471, 29.196], [-4.559, 7.061, 29.196]]}, "structure_relaxed_by_DFT": {"cell_angstrom": [[4.079, 8.806, 0.0], [-9.984, 8.806, 0.0], [0.0, 0.0, 34.696]], "elements": ["La", "La", "O", "O", "O", "O", "La", "La", "O", "O", "O", "O", "La", "La", "O", "O", "O", "O", "La", "La", "Si", "Si", "O", "O", "O", "O", "O", "O", "O", "O", "Si", "Si", "La", "La", "O", "O", "O", "O", "La", "La", "O", "O", "O", "O", "La", "La", "O", "O", "O", "O", "La", "La", "Si", "Si", "O", "O", "O", "O", "O", "O", "O", "O", "Si", "Si", "La", "La", "O", "O", "O", "O", "La", "La", "O", "O", "O", "O", "La", "La", "O", "O", "O", "O", "La", "La", "Si", "Si", "O", "O", "O", "O", "O", "O", "O", "O", "Si", "Si", "La", "La", "O", "O", "O", "O", "La", "La", "O", "O", "O", "O", "La", "La", "O", "O", "O", "O", "La", "La", "Si", "Si", "O", "O", "O", "O", "O", "O", "O", "O", "Si", "Si", "Au", "Au", "Au", "Au", "Au", "Au", "Au", "Au", "Au", "Au", "Au", "Au", "Au", "Au", "Au", "Au", "Au", "Au", "Au", "Au", "Au", "Au", "Au", "Au", "Au", "Au", "Au", "Au", "Au", "Au", "Au", "Au", "Au", "Au", "Au", "Au", "Au", "Au", "Au", "Au", "Au", "Au", "Au", "Au", "Au", "Au", "Au", "Au", "Au", "Au", "Au", "Au", "Au", "Au", "Au", "Au", "Au", "Au", "Au", "Au", "Au", "Au", "Au", "Au", "Au", "Au", "Au", "Au"], "positions_angstrom": [[0.23, 4.058, 5.5], [-2.722, 12.864, 5.5], [-7.432, 12.05, 5.532], [-0.401, 12.05, 5.532], [-4.623, 14.02, 5.526], [-1.67, 5.214, 5.526], [-7.63, 9.917, 5.811], [-0.599, 9.917, 5.811], [1.194, 8.275, 6.487], [-5.837, 8.275, 6.487], [-2.809, 10.434, 5.527], [0.144, 1.628, 5.527], [-4.027, 9.942, 7.429], [-1.074, 1.136, 7.429], [1.504, 5.578, 7.096], [-5.528, 5.578, 7.096], [-0.82, 3.433, 7.473], [-3.773, 12.239, 7.473], [-6.049, 13.335, 7.015], [-3.097, 4.529, 7.015], [1.456, 7.134, 7.601], [-5.576, 7.134, 7.601], [-6.233, 10.805, 7.805], [0.798, 10.805, 7.805], [-8.599, 9.812, 8.055], [-1.568, 9.812, 8.055], [2.86, 7.541, 8.376], [-4.171, 7.541, 8.376], [0.318, 7.122, 8.813], [-6.714, 7.122, 8.813], [-7.418, 10.615, 8.922], [-0.386, 10.615, 8.922], [0.106, 4.657, 9.191], [-2.847, 13.463, 9.191], [-5.11, 14.284, 9.228], [-2.157, 5.478, 9.228], [-7.8, 12.138, 9.354], [-0.769, 12.138, 9.354], [-1.948, 7.829, 9.542], [-4.9, 16.635, 9.542], [-3.668, 9.642, 10.131], [-0.716, 0.836, 10.131], [-7.111, 9.686, 10.206], [-0.08, 9.686, 10.206], [1.556, 7.848, 10.911], [-5.475, 7.848, 10.911], [-1.085, 3.371, 11.02], [-4.038, 12.177, 11.02], [1.389, 5.478, 11.103], [-5.642, 5.478, 11.103], [-6.362, 13.31, 10.999], [-3.41, 4.504, 10.999], [-3.855, 10.6, 11.424], [-0.902, 1.794, 11.424], [-6.228, 15.82, 11.508], [-3.276, 7.014, 11.508], [-0.803, 7.628, 11.762], [-7.834, 7.628, 11.762], [-5.111, 10.017, 12.289], [1.92, 10.017, 12.289], [0.327, 1.808, 12.521], [-2.626, 10.614, 12.521], [-2.058, 7.032, 12.609], [-5.01, 15.838, 12.609], [0.472, 4.355, 12.979], [-2.482, 13.154, 12.984], [-7.247, 12.219, 12.97], [-0.218, 12.218, 12.968], [-4.819, 14.284, 13.058], [-1.867, 5.474, 13.045], [-7.429, 9.819, 13.075], [-0.398, 9.815, 13.067], [1.107, 7.909, 13.878], [-5.951, 7.924, 13.934], [-2.346, 7.966, 13.884], [-5.291, 16.785, 13.878], [-3.901, 9.964, 14.715], [-0.939, 1.172, 14.703], [1.847, 5.496, 14.834], [-5.193, 5.492, 14.835], [-0.76, 3.548, 14.786], [-3.713, 12.346, 14.795], [-6.009, 13.002, 14.866], [-3.058, 4.199, 14.857], [1.488, 7.06, 15.187], [-5.552, 7.047, 15.222], [-6.114, 10.552, 15.412], [0.923, 10.536, 15.395], [-8.557, 10.042, 15.258], [-1.525, 10.024, 15.244], [2.668, 7.843, 16.033], [-4.368, 7.821, 16.068], [0.292, 6.908, 16.314], [-6.733, 6.874, 16.363], [-7.46, 10.522, 16.342], [-0.425, 10.506, 16.319], [0.287, 4.463, 16.916], [-2.678, 13.229, 16.939], [-5.109, 14.064, 16.826], [-2.15, 5.24, 16.824], [-7.516, 12.021, 16.953], [-0.488, 12.007, 16.919], [-1.962, 7.508, 16.264], [-4.9, 16.313, 16.237], [-3.364, 10.73, 17.094], [-0.399, 1.971, 17.112], [-7.568, 9.379, 17.536], [-0.521, 9.378, 17.526], [1.78, 7.944, 18.48], [-5.26, 7.848, 18.533], [-0.766, 3.762, 18.954], [-3.818, 12.494, 18.932], [2.003, 5.664, 18.391], [-5.018, 5.564, 18.413], [-6.214, 13.194, 18.756], [-3.232, 4.293, 18.732], [-3.626, 10.888, 18.687], [-0.638, 2.151, 18.706], [-5.625, 16.841, 18.431], [-2.602, 7.998, 18.48], [-0.265, 8.371, 19.797], [-7.377, 8.264, 19.765], [-4.908, 10.074, 19.203], [2.1, 10.227, 19.214], [-9.197, 10.403, 19.446], [-2.168, 10.416, 19.419], [-1.441, 9.035, 18.943], [-8.506, 9.016, 18.923], [-5.808, 9.928, 21.95], [-7.115, 12.458, 21.915], [1.64, 6.2, 21.888], [-0.319, 4.304, 21.938], [-1.638, 6.835, 21.973], [-2.881, 9.469, 22.083], [-4.125, 12.107, 21.992], [-5.431, 14.614, 21.865], [-6.674, 17.161, 21.967], [0.305, 8.794, 22.012], [-0.984, 11.445, 21.995], [-2.196, 14.024, 21.92], [-7.606, 7.797, 21.996], [-9.024, 10.506, 22.074], [2.016, 10.963, 21.929], [-3.329, 4.723, 21.9], [-4.54, 7.312, 21.911], [-6.02, 8.207, 24.319], [-7.3, 10.793, 24.326], [-8.603, 13.363, 24.315], [-0.453, 2.528, 24.354], [-1.7, 5.121, 24.351], [-2.974, 7.708, 24.376], [-4.284, 10.326, 24.379], [-5.551, 12.914, 24.367], [-6.818, 15.461, 24.362], [0.13, 7.127, 24.308], [-1.145, 9.744, 24.34], [-2.459, 12.356, 24.342], [-3.734, 14.944, 24.29], [-9.094, 8.718, 24.328], [1.871, 9.24, 24.328], [0.614, 11.848, 24.349], [-4.753, 5.625, 24.361], [-6.19, 6.515, 26.678], [-7.472, 9.105, 26.678], [-8.754, 11.695, 26.678], [-0.558, 0.817, 26.678], [-1.84, 3.407, 26.678], [-3.122, 5.997, 26.678], [-4.404, 8.587, 26.678], [-5.686, 11.177, 26.678], [-6.968, 13.767, 26.678], [-0.053, 5.479, 26.678], [-1.335, 8.069, 26.678], [-2.617, 10.659, 26.678], [-3.899, 13.249, 26.678], [-5.181, 15.839, 26.678], [1.734, 7.551, 26.678], [0.452, 10.141, 26.678], [-0.83, 12.731, 26.678], [-5.854, 9.623, 29.045], [-7.136, 12.213, 29.045], [1.566, 5.997, 29.045], [-0.221, 3.925, 29.045], [-1.503, 6.515, 29.045], [-2.785, 9.105, 29.045], [-4.067, 11.695, 29.045], [-5.349, 14.285, 29.045], [-6.631, 16.875, 29.045], [0.284, 8.587, 29.045], [-0.998, 11.177, 29.045], [-2.28, 13.767, 29.045], [-7.641, 7.551, 29.045], [-8.923, 10.141, 29.045], [2.071, 10.659, 29.045], [-3.29, 4.443, 29.045], [-4.572, 7.033, 29.045]]}, "run_times": ["search of a film's placings with PET-MAD (196 atoms): 196 s on 16 vCPUs (AMD EPYC).", "r²SCAN+rVV10 relaxation of a slab, 5 runs (68 to 196 atoms): 80 to 766 s each on 16 vCPUs (AMD EPYC).", "r²SCAN+rVV10 levels of a slab (196 atoms): 266 s on 16 vCPUs (AMD EPYC)."]}